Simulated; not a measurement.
{"material": "amorphous SiO₂/largely crystalline HfO₂ with an oxide layer of 50% Lu and 50% Sr", "family": "dipole layers between amorphous silica and largely crystalline hafnia", "design": {"dopant": "Sr", "codopant": "Lu", "share": 50}, "added_cations_1e14_per_cm2": {"Lu": 3.63, "Sr": 3.63}, "method": "Learned potentials made this structure. NEP89 quenched the two films, and PET-MAD relaxed them, and then, with every mass set to 25 u, melted the middle of the stack at 5000 K, held it at 3200 K for 4.5 ps, cooled it to 1400 K in 9 ps and then to 100 K, and relaxed it. r²SCAN at 500 eV (PAW, Γ point, dipole correction) then relaxed it for up to 12 steps, towards 0.12 eV/Å. Atoms tagged 0 stayed where the potentials put them, and those tagged 2 moved as one body. The undoped stacks' and crystalline oxides' values were calculated beforehand in the DFT code, with the same PAW files. A threshold shift is the vacuum step of a blank, which is the same stack with a layer of HfO₂, less this stack's.", "check_against_measurements": "This method missed its check: for six elements, differences between mean shifts were 0.32 V off, where 0.25 was allowed and predicting no change gives 0.44. That supports a large change's direction, and not its size. The other quantities are unchecked. No measured shift was compared for Lu. Measured with Sr alone, in other stacks: the most negative of five caps of unknown dose (Kirsch et al., Applied Physics Letters, 2008), whose shifts were 0.25 to 0.6 V in size (Sivasubramani et al., VLSI Symposium 2007).", "limits": "There is no silicon channel, gate metal or fixed charge, and the layer was put at the interface by hand. The potentials have no explicit long-range electrostatics. PET-MAD's energies favour large dipoles more than r²SCAN's do, so it probably exaggerates differences between layers. The slab's free faces can set its gap. The melt's height is fixed by an assumed volume for each oxide, which the added thickness mostly repeats.", "note": "This is one small glass. Its step scatters from glass to glass by 0.6 to 1.2 V, depending on the layer, so only the mean of many is a prediction. A state's shares are as the DFT code divides it among the atoms, and another division would give other shares.", "zero_of_the_shifts": "The blank only adds HfO₂ to HfO₂, which should shift nothing, yet its vacuum step lies 0.26 ± 0.05 V from that of the stack with no layer, for an unknown cause. So the zero of these shifts is unsure by about that much, and those from the blank were mostly more negative than the measured ones.", "threshold_shift_of_all_cells_V": {"mean": -0.801, "standard_error": 0.08, "cells": 128, "mean_from_the_stack_with_no_layer": -0.537}, "r2SCAN": {"vacuum_step_hafnia_less_silica_eV": -0.123, "slab_gap_eV": 3.874, "highest_filled_state_shares": {"O": 0.89, "Si": 0.0, "Hf": 0.01, "Lu": 0.09, "Sr": 0.01}, "lowest_empty_state_shares": {"O": 0.7, "Si": 0.17, "Hf": 0.02, "Lu": 0.02, "Sr": 0.09}, "threshold_shift_V": -1.242, "largest_force_left_eV_per_angstrom": 0.102, "dopants": {"Lu": {"effective_coordination_number": 5.03, "oxygen_bond_angstrom": 2.182, "share_of_its_oxygens_on_Si": 0.53, "share_of_its_oxygens_on_Hf": 0.47}, "Sr": {"effective_coordination_number": 5.56, "oxygen_bond_angstrom": 2.603, "share_of_its_oxygens_on_Si": 0.43, "share_of_its_oxygens_on_Hf": 0.57}}, "Si_O_Si_bridges": 42, "oxygens_on_one_Si": 12, "O_O_bonds": 0}, "structure_from_the_learned_potentials": {"cell_angstrom": [10.5, 10.5, 29.0], "elements": "O O O O O Si Si O Si Si Si Si O O O O O O Si O O O Si O Si Si O Si Si O O O O O O Si O O O O Si O O O O Si Si Si O O O Si Si Si O O O O O O O Si O O O Si O O Si Si O O Hf O O O Hf Hf O O O O Hf O O Hf O O Hf O Hf O O O Hf O O O O O Hf Hf O O O O O O O Hf O O O O O O O Hf Hf Hf Hf O O O O O Hf O O Hf Hf O O Hf Hf O O Hf Hf O Hf Hf O O Lu Sr O Sr O O Sr Lu O O Sr O O O O Lu O Lu", "tags": "000111011101001011000011101100111010001100010100101011000010011110001111122112112121112111222211122221122222211211121122211122222212112112111221111111111111111111", "positions_angstrom": [[0.65, 7.372, 8.586], [7.923, 1.244, 8.815], [8.606, 9.774, 5.802], [2.074, 5.283, 13.817], [2.578, 0.21, 13.679], [8.068, 6.4, 9.893], [7.054, 9.508, 6.244], [9.148, 5.228, 10.232], [8.149, 2.838, 9.188], [6.137, 4.602, 11.02], [3.577, 5.791, 7.177], [3.713, 8.327, 11.299], [9.646, 9.429, 8.109], [1.666, 3.479, 5.25], [8.897, 7.784, 10.102], [0.365, 2.667, 7.348], [2.923, 5.035, 11.384], [4.06, 7.134, 10.266], [6.63, 6.561, 6.98], [2.725, 1.775, 6.871], [2.504, 6.864, 6.578], [7.392, 6.573, 8.424], [2.657, 1.316, 12.566], [2.363, 2.866, 12.956], [5.334, 0.336, 11.47], [6.426, 0.661, 8.552], [5.62, 0.504, 9.9], [9.573, 3.989, 11.23], [10.016, 9.482, 6.541], [9.395, 3.806, 5.477], [1.461, 0.991, 11.41], [9.525, 2.749, 10.096], [8.368, 10.148, 13.951], [0.58, 0.2, 6.358], [4.984, 9.272, 11.747], [1.262, 1.297, 7.361], [8.175, 3.65, 7.79], [7.003, 2.709, 5.551], [7.059, 3.421, 10.268], [4.968, 4.68, 9.89], [0.353, 3.848, 6.201], [1.536, 0.612, 8.79], [5.041, 6.431, 7.268], [5.635, 10.269, 14.504], [3.737, 4.37, 6.431], [5.733, 4.934, 16.526], [5.783, 1.675, 5.86], [3.136, 2.977, 5.866], [8.815, 3.377, 12.508], [4.432, 2.27, 5.133], [3.151, 7.7, 12.65], [7.929, 3.869, 6.203], [3.648, 5.576, 10.044], [1.587, 10.388, 10.223], [6.676, 9.743, 7.817], [6.801, 7.912, 6.075], [5.627, 1.62, 7.494], [6.175, 0.134, 5.418], [6.914, 6.075, 10.957], [0.434, 5.36, 6.818], [0.163, 8.031, 6.125], [10.12, 8.439, 9.285], [0.234, 9.469, 10.406], [6.699, 0.721, 12.278], [2.813, 9.39, 10.423], [0.928, 6.899, 7.031], [2.892, 5.455, 8.608], [7.207, 5.324, 6.093], [6.967, 0.504, 13.949], [1.931, 4.368, 12.494], [4.103, 1.312, 11.805], [2.524, 7.494, 15.71], [10.468, 3.059, 17.6], [1.577, 0.095, 21.854], [10.321, 8.2, 23.864], [5.341, 7.449, 14.485], [8.654, 5.055, 19.686], [3.324, 1.512, 22.338], [1.166, 4.414, 16.766], [8.549, 3.6, 18.189], [6.826, 0.142, 23.809], [1.368, 1.682, 18.03], [10.322, 6.76, 22.341], [4.999, 8.619, 18.143], [5.286, 1.011, 18.153], [8.421, 0.029, 19.789], [5.073, 7.875, 22.051], [4.349, 4.855, 15.691], [1.792, 5.353, 19.701], [9.791, 5.409, 14.636], [5.074, 9.348, 23.439], [8.584, 5.346, 21.855], [3.323, 0.142, 23.811], [8.57, 7.872, 22.053], [2.915, 8.42, 17.576], [7.34, 8.748, 16.73], [0.113, 4.161, 19.455], [6.82, 8.201, 23.867], [5.073, 2.626, 22.047], [6.825, 5.391, 23.81], [5.074, 4.097, 23.438], [1.626, 0.368, 19.564], [6.688, 9.326, 19.863], [10.326, 5.391, 23.814], [3.324, 5.393, 23.812], [3.324, 8.202, 23.865], [8.585, 0.095, 21.855], [1.576, 5.345, 21.855], [10.326, 0.14, 23.812], [0.956, 5.985, 15.512], [8.933, 8.867, 18.873], [8.574, 2.623, 22.052], [3.077, 9.387, 19.496], [10.35, 6.577, 20.176], [3.559, 9.874, 16.374], [1.573, 7.873, 22.054], [6.722, 4.028, 19.871], [5.066, 5.269, 19.717], [3.322, 6.762, 22.34], [6.821, 6.762, 22.341], [1.574, 9.347, 23.44], [5.703, 3.493, 17.311], [7.046, 5.049, 15.595], [3.466, 6.506, 20.277], [5.078, 0.099, 21.854], [10.326, 2.95, 23.862], [8.574, 9.346, 23.44], [6.822, 2.952, 23.864], [1.576, 2.623, 22.05], [1.576, 4.096, 23.439], [10.328, 7.584, 18.286], [3.326, 2.951, 23.864], [8.194, 0.962, 18.014], [4.862, 10.306, 19.747], [6.823, 1.513, 22.339], [10.256, 0.949, 20.184], [1.027, 9.345, 18.097], [8.577, 4.097, 23.439], [6.967, 7.806, 18.502], [6.833, 1.342, 20.264], [6.883, 2.457, 18.544], [10.325, 1.51, 22.338], [5.075, 5.348, 21.853], [3.341, 1.282, 20.216], [8.478, 3.637, 14.679], [3.386, 2.817, 17.047], [0.557, 4.334, 11.692], [9.515, 10.372, 16.232], [10.256, 7.501, 16.287], [9.766, 2.395, 15.879], [7.858, 7.244, 14.892], [4.356, 5.815, 13.782], [8.56, 6.391, 18.216], [5.604, 4.525, 12.512], [9.235, 0.795, 11.858], [1.719, 6.721, 18.216], [3.392, 4.229, 19.128], [5.695, 6.023, 17.812], [7.178, 1.876, 14.736], [3.736, 8.946, 14.378], [6.786, 6.56, 20.206], [5.684, 10.076, 16.627]]}, "structure_after_r2SCAN": {"cell_angstrom": [10.5, 10.5, 29.0], "elements": "O O O O O Si Si O Si Si Si Si O O O O O O Si O O O Si O Si Si O Si Si O O O O O O Si O O O O Si O O O O Si Si Si O O O Si Si Si O O O O O O O Si O O O Si O O Si Si O O Hf O O O Hf Hf O O O O Hf O O Hf O O Hf O Hf O O O Hf O O O O O Hf Hf O O O O O O O Hf O O O O O O O Hf Hf Hf Hf O O O O O Hf O O Hf Hf O O Hf Hf O O Hf Hf O Hf Hf O O Lu Sr O Sr O O Sr Lu O O Sr O O O O Lu O Lu", "tags": "000111011101001011000011101100111010001100010100101011000010011110001111122112112121112111222211122221122222211211121122211122222212112112111221111111111111111111", "positions_angstrom": [[0.65, 7.372, 8.586], [7.923, 1.244, 8.815], [8.606, 9.774, 5.802], [2.162, 5.316, 13.702], [2.585, 0.262, 13.673], [8.11, 6.399, 9.866], [7.054, 9.508, 6.244], [9.225, 5.243, 10.105], [8.188, 2.824, 9.174], [6.202, 4.578, 10.978], [3.577, 5.791, 7.177], [3.766, 8.339, 11.191], [9.646, 9.429, 8.109], [1.666, 3.479, 5.25], [8.91, 7.794, 10.101], [0.365, 2.667, 7.348], [3.096, 5.05, 11.353], [4.177, 7.146, 10.18], [6.63, 6.561, 6.98], [2.725, 1.775, 6.871], [2.504, 6.864, 6.578], [7.392, 6.573, 8.424], [2.703, 1.339, 12.54], [2.379, 2.891, 12.873], [5.378, 0.348, 11.429], [6.426, 0.661, 8.552], [5.556, 0.514, 9.847], [9.719, 4.03, 11.096], [10.016, 9.482, 6.541], [9.395, 3.806, 5.477], [1.535, 0.971, 11.376], [9.606, 2.762, 10.002], [8.437, 10.083, 13.779], [0.58, 0.2, 6.358], [5.017, 9.284, 11.69], [1.262, 1.297, 7.361], [8.175, 3.65, 7.79], [7.003, 2.709, 5.551], [7.123, 3.391, 10.265], [5.082, 4.707, 9.79], [0.353, 3.848, 6.201], [1.536, 0.612, 8.79], [5.041, 6.431, 7.268], [5.704, 10.37, 14.32], [3.737, 4.37, 6.431], [5.892, 4.962, 16.306], [5.783, 1.675, 5.86], [3.136, 2.977, 5.866], [9.013, 3.438, 12.407], [4.432, 2.27, 5.133], [3.127, 7.743, 12.515], [7.929, 3.869, 6.203], [3.755, 5.588, 9.988], [1.635, 10.366, 10.199], [6.676, 9.743, 7.817], [6.801, 7.912, 6.075], [5.627, 1.62, 7.494], [6.175, 0.134, 5.418], [7.007, 6.037, 10.966], [0.434, 5.36, 6.818], [0.163, 8.031, 6.125], [10.135, 8.448, 9.29], [0.284, 9.454, 10.405], [6.803, 0.718, 12.112], [2.88, 9.385, 10.286], [0.928, 6.899, 7.031], [2.892, 5.455, 8.608], [7.207, 5.324, 6.093], [7.083, 0.512, 13.775], [2.023, 4.401, 12.394], [4.167, 1.325, 11.823], [2.731, 7.488, 15.508], [10.655, 3.026, 17.402], [1.779, 0.117, 21.604], [10.523, 8.222, 23.614], [5.458, 7.521, 14.233], [8.831, 5.069, 19.439], [3.526, 1.534, 22.087], [1.341, 4.39, 16.597], [8.729, 3.644, 17.908], [7.028, 0.164, 23.558], [1.574, 1.674, 17.811], [10.524, 6.782, 22.09], [5.2, 8.611, 17.951], [5.491, 1.033, 17.913], [8.623, 0.071, 19.547], [5.275, 7.897, 21.8], [4.478, 4.898, 15.522], [1.975, 5.345, 19.452], [9.97, 5.446, 14.513], [5.276, 9.37, 23.189], [8.786, 5.369, 21.604], [3.525, 0.165, 23.56], [8.772, 7.895, 21.802], [3.121, 8.394, 17.432], [7.509, 8.764, 16.49], [0.287, 4.162, 19.243], [7.022, 8.223, 23.616], [5.275, 2.648, 21.797], [7.027, 5.413, 23.559], [5.276, 4.12, 23.187], [1.835, 0.371, 19.35], [6.905, 9.359, 19.627], [10.528, 5.414, 23.564], [3.526, 5.415, 23.562], [3.526, 8.225, 23.614], [8.787, 0.117, 21.604], [1.778, 5.367, 21.605], [10.528, 0.163, 23.562], [1.129, 6.028, 15.414], [9.123, 8.921, 18.599], [8.776, 2.646, 21.802], [3.302, 9.393, 19.314], [10.562, 6.603, 19.932], [3.71, 9.858, 16.231], [1.775, 7.895, 21.803], [6.911, 4.045, 19.614], [5.254, 5.286, 19.487], [3.524, 6.785, 22.089], [7.023, 6.784, 22.09], [1.776, 9.37, 23.189], [5.901, 3.501, 17.04], [7.175, 5.122, 15.349], [3.64, 6.53, 20.004], [5.28, 0.121, 21.604], [10.528, 2.973, 23.611], [8.776, 9.369, 23.189], [7.024, 2.974, 23.613], [1.778, 2.646, 21.8], [1.778, 4.119, 23.189], [10.509, 7.619, 18.08], [3.528, 2.973, 23.613], [8.412, 1.006, 17.77], [5.074, 10.328, 19.526], [7.025, 1.536, 22.088], [10.457, 0.984, 19.935], [1.25, 9.331, 17.946], [8.779, 4.119, 23.188], [7.17, 7.832, 18.28], [7.041, 1.375, 20.012], [7.077, 2.483, 18.288], [10.527, 1.532, 22.087], [5.277, 5.37, 21.603], [3.551, 1.305, 19.964], [8.675, 3.692, 14.577], [3.562, 2.818, 16.849], [0.72, 4.403, 11.467], [9.697, 10.333, 16.028], [10.438, 7.591, 16.081], [9.99, 2.375, 15.658], [7.994, 7.314, 14.617], [4.43, 5.866, 13.644], [8.759, 6.416, 17.985], [5.642, 4.474, 12.446], [9.386, 0.89, 11.877], [1.874, 6.681, 17.917], [3.592, 4.236, 18.902], [5.875, 6.037, 17.589], [7.404, 1.898, 14.488], [3.816, 8.976, 14.23], [6.985, 6.576, 19.959], [5.84, 10.067, 16.427]]}, "run_times": ["melt and quench of 2 cells with the learned potential PET-MAD, 64 runs (162 atoms): 1,963 to 6,374 s each on 4 vCPUs (AMD EPYC, Intel Xeon).", "r²SCAN relaxation, 128 runs (162 atoms): 132 to 959 s each on 16 vCPUs (AMD EPYC, Intel Xeon).", "HSE06 single point, 4 runs (162 atoms): 443 to 1,154 s each on 16 vCPUs (AMD EPYC, Intel Xeon)."]}